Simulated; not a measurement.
{"formula": "Cu6As", "space_group": "R-3m", "property": "relaxed structure and formation energy", "method": {"name": "r²SCAN", "program": "dft", "known_error": "On alloys and other crystals with few anions or none in our tests, it missed measured formation enthalpies by 0.05 eV per atom and volumes by 1.5% on average. Its competing phases and elements may have used any of our builds. Put on one zero, their energies agreed within 0.13 meV per atom in nine of ten, but about one magnetic run in fifty ended in another state."}, "notes": ["A learned potential took the relaxation's first steps, and DFT finished it. No distortion of lower symmetry was looked for, except any that an order of spins or orbitals brings, so the crystal may be unstable against one.", "The hull is built from a list of measured and predicted phases of these elements, in the same method. Most of those were relaxed by a learned potential and then loosely by DFT, which in a few left the potential's cell as it was.", "In our tests the cohesive energies of 22 transition metals missed by 0.4 eV per atom on average, and a compound carries its elements' errors in proportion.", "The states at the Fermi level are averaged over about 0.1 eV.", "A label such as Cu1 counts that element's sites, in the structure's order.", "The formation energy is relative to fcc Cu and black As (not its usual form).", "Our list of phases has no other structure of this formula, so none was compared."], "structure": {"cell": {"a": 4.092, "c": 17.765}, "sites": [["Cu", "6c", 0, 0, 0.1442], ["Cu", "6c", 0, 0, 0.2843], ["Cu", "6c", 0, 0, 0.4331], ["As", "3a", 0, 0, 0]], "relaxed_in": "r²SCAN", "before_relaxation": {"source": "a calculated one from the Alexandria database", "space_group": "R-3m", "cell": {"a": 4.143, "c": 17.988}, "sites": [["Cu", "6c", 0, 0, 0.1447], ["Cu", "6c", 0, 0, 0.2847], ["Cu", "6c", 0, 0, 0.4331], ["As", "3a", 0, 0, 0]]}}, "values": {"formation_energy_eV_per_atom": 0.063, "energy_above_hull_meV_per_atom": 65, "cohesive_energy_eV_per_atom": 3.68, "band_gap_eV": 0.0, "states_at_fermi_level_per_eV_per_atom": 0.24, "unenhanced_sommerfeld_coefficient_mJ_per_K2_per_mol_of_atoms": 0.57, "density_g_per_cm3": 8.82, "volume_Å3_per_atom": 12.27, "magnetic_order": "none", "dimensions_of_bonding": 3, "is_polar": false, "nearest_neighbours_Å": {"Cu–Cu": 2.38, "Cu–As": 2.52}, "neighbours": {"Cu1": "13 Cu (7 at 2.49, 3 at 2.85 and 3 at 2.90 Å) and 1 As at 2.56 Å", "Cu2": "11 Cu at 2.49 to 2.94 Å and 3 As at 2.52 Å", "Cu3": "11 Cu at 2.38 to 2.85 Å and 3 As at 2.95 Å", "As": "14 Cu (6 at 2.52, 2 at 2.56 and 6 at 2.95 Å)"}, "lowest_mixture_of_other_formulas": [{"formula": "Cu", "share_of_atoms": 0.843}, {"formula": "CuAs10", "space_group": "P-1", "share_of_atoms": 0.157, "formation_energy_eV_per_atom": -0.011, "structure_is_by_analogy": true}], "energy_above_that_mixture_meV_per_atom": 65}, "measured": ["Measured on Cu6As (algodonite, P63/mmc): density 8.38 g/cm³ (specific gravity).", "Measured on Cu6As (algodonite, P63/mmc): density 8.75 g/cm³ (X-ray density)."], "notes_on_the_results": {"notes": ["Through its 1 As, Cu1 shares corners with 13 Cu (Cu–As–Cu 53 to 180°). Through their 3 As, Cu2 and Cu3 each share a face with 1 Cu, edges with 6 Cu, and corners with 24 Cu (Cu–As–Cu 53 to 180°).", "No lower state came from starting with parallel spins."]}, "run_times": {"relaxation_and_ground_state": ["The learned potential PET-MAD, first guess at the structure, which DFT may not use (7 atoms): 18 s on 4 vCPUs (AMD EPYC).", "r²SCAN single point, 5 runs (7 atoms): from 7 s (392 k-points, light settings) to 12 s (1,323 k-points) on 4 vCPUs (AMD EPYC), summing to 46 s.", "r²SCAN relaxation (7 atoms, 500 k-points, 4 steps): 11 s on 4 vCPUs (AMD EPYC).", "r²SCAN relaxation (7 atoms, 1,323 k-points, 4 steps): 12 s on 16 vCPUs (AMD EPYC).", "r²SCAN single point with band energies (7 atoms, 675 k-points, bands at 264 k-points): 21 s on 4 vCPUs (AMD EPYC).", "Together these used 9.6 vCPU-minutes."]}}